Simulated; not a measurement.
{"formula": "ZnO", "space_group": "P6_3mc", "property": "a dopant's or impurity's charge states, levels and formation energy", "of": {"defect": "Y on Zn's site"}, "series": ["Guests on Zn's site in ZnO (P6_3mc)", "Y on Zn's site in different crystals"], "results": {"r²SCAN": {"method": {"name": "r²SCAN supercell at one k-point, searched from several starting structures in PBEsol, corrected for its size, and set against HSE06's band edges, with the energies of the states that are stable or nearly so from a larger supercell of 140 atoms", "program": "VASP 6.6.1 for the supercells and the alignment of the band edges, and our DFT code for the host's permittivities, gap in HSE06 and competing phases, with our own scripts for the search, the relaxations and the size correction", "known_error": "As it's run here, 16 levels of single donors were 0.12 eV from measured ones on average, or 39% of their mean depth. It gave no value for 4 more, which may be the harder ones. The tests of the method as it's run here weren't blind: the calculation, and our rules for which values count, were refined after results on those cases had been seen, though nothing was fitted to them. With earlier builds and no larger supercell, a blind test missed our pass mark on 20 donors, whose depths were 0.15 eV from measured ones on average (75% of the mean depth). Formation energies were checked only for 8 interstitial 3d metals in Si, and were 0.43 eV (16%) from measured ones on average, and mostly too low.", "formation_energies": "They are VASP's, all lowered by 0.02 eV, which is our DFT code's difference from it on single points at a charge of +1, each with its own elements. That is because VASP's PAW files here are lighter."}, "values": {"host_band_gap_in_HSE06_eV": 2.54, "stable_charges": [1, 0], "further_charges_may_be_stable": true, "transition_levels": [{"charges": "+1/0", "rests_on": "a hydrogen-like model with r²SCAN's band mass", "above_valence_band_eV": 2.51, "below_conduction_band_eV": 0.03, "kind": "shallow donor"}], "formation_energy_with_fermi_level_at_valence_band_top_eV": {"+1": -1.47, "0": 1.04}, "formation_energy_with_fermi_level_in_mid_gap_eV": -0.2, "growth_for_these_energies": {"favours_the_defect": "most", "chemical_potentials_from_elements_at_0_K_eV": {"Y": -4.76, "Zn": 0.0}, "in_equilibrium_with": ["elemental Zn", "solid Y₂O₃ from the Materials Project"]}}, "bader_charges": {"method": "Bader's partition of r²SCAN's density in our DFT code, on VASP's structures and spins, in units of e. They are usually much smaller than formal charges.", "by_the_cell's_charge": {"+1": {"guest": 2.16, "atom_that_it_replaces": 1.29, "nearest_neighbours": [{"element": "O", "count": 4, "mean_charge": -1.33, "in_the_perfect_crystal": -1.29}]}}}, "second_code": {"method": "Our DFT code repeated the stable states in r²SCAN as single points on VASP's structures and spins, with its own PAW files and its own energies of the elements. It then searched each for a lower electronic state, with the spin free and the atoms held. The structures, the band edges, any change in a larger supercell and any hydrogen-like estimate are taken from the first calculation, so those aren't checked.", "formation_energy_from_the_elements_in_mid_gap": {"VASP_eV": -4.94, "dft_eV": -4.96, "difference_as_percent": -0.5}, "search_by_charge": {"+1": "It found no state more than 0.05 eV lower."}}}, "HSE06": {"method": {"name": "HSE06 supercell at one k-point, with the atoms relaxed from where r²SCAN left them after a search in PBEsol, and corrected for its size, with r²SCAN's changes of energy in a larger supercell of 140 atoms", "program": "Our DFT code, after the semilocal runs in VASP 6.6.1, with our own scripts for the search, the relaxations and the size correction", "known_error": "As it's run here, 19 levels of single donors were 0.10 eV from measured ones on average, or 32% of their mean depth. It gave no value for 1 more, which may be the harder ones. The tests of the method as it's run here weren't blind: the calculation, and our rules for which values count, were refined after results on those cases had been seen, though nothing was fitted to them. With an earlier build of VASP, no larger supercell and the atoms held, a blind test missed our pass mark on 20 donors, whose depths were 0.13 eV from measured ones on average (59% of the mean depth)."}, "values": {"host_band_gap_eV": 2.54, "stable_charges": [1, 0], "further_charges_may_be_stable": true, "transition_levels": [{"charges": "+1/0", "rests_on": "a hydrogen-like model with r²SCAN's band mass", "above_valence_band_eV": 2.51, "below_conduction_band_eV": 0.03, "kind": "shallow donor"}]}}, "DD-RSH-CAM": {"method": {"name": "DD-RSH-CAM supercell at one k-point, with the atoms relaxed from where r²SCAN left them after a search in PBEsol, and corrected for its size, with r²SCAN's changes of energy in a larger supercell of 140 atoms", "program": "Our DFT code, after the semilocal runs in VASP 6.6.1, with our own scripts for the search, the relaxations and the size correction", "known_error": "As it's run here, 20 levels of single donors were 0.15 eV from measured ones on average, or 50% of their mean depth, and mostly too deep. The tests of the method as it's run here weren't blind: the calculation, and our rules for which values count, were refined after results on those cases had been seen, though nothing was fitted to them. With an earlier build of VASP, no larger supercell and the atoms held, a blind test missed our pass mark on 17 donors, whose depths were 0.19 eV from measured ones on average (79% of the mean depth)."}, "values": {"host_band_gap_eV": 3.94, "stable_charges": [1, 0], "further_charges_may_be_stable": true, "transition_levels": [{"charges": "+1/0", "rests_on": "a hydrogen-like model with r²SCAN's band mass", "above_valence_band_eV": 3.91, "below_conduction_band_eV": 0.03, "kind": "shallow donor"}]}}}, "agreement": "The functionals r²SCAN, HSE06 and DD-RSH-CAM agree that this defect can turn positive (a donor level), and that it is stable at a charge of +1 and 0. A level counts here however deep it is, and needn't dope the crystal. Further charges may be stable in each. The one level that can be compared is (+1/0): r²SCAN, HSE06 and DD-RSH-CAM make it shallow by the same hydrogen-like model, and differ by under 1% of the gap. These results aren't independent: the hybrids start from r²SCAN's structures and spins, or from each other's, and try no other charge, and r²SCAN takes HSE06's band edges.", "formation_energy_from_the_elements_in_mid_gap": {"about": "The guest comes from its element at 0 K, and any atom that it replaces returns to its own, so no compound limits their chemical potentials. The Fermi level is in the middle of HSE06's gap, and each method has its own lowest charge there. The elements have r²SCAN's structures and magnetic orders in each method, but for weak moments and moves worth under 0.05 eV, and any change that r²SCAN found in a larger supercell is added in each. Unless it's noted otherwise, the r²SCAN and rev-vdW-DF2 values are VASP's, shifted by our DFT code's difference from it on single points in r²SCAN. The HSE06 value comes from the same code and supercells as its levels, with no dispersion forces. The rev-vdW-DF2 value comes from single points in VASP on r²SCAN's structures and spins, at each charge within 0.5 eV of the lowest in r²SCAN. HSE06's and rev-vdW-DF2's formation energies haven't been checked against measurements. HSE06's value rests on elemental Y, and a hybrid is poorly suited to a metal with partly filled d bands.", "r²SCAN": {"program": "VASP, shifted towards our DFT code", "charge": 1, "energy_eV": -4.96}, "HSE06": {"program": "our DFT code", "charge": 1, "energy_eV": -4.86, "by_charge_with_fermi_level_at_valence_band_top_eV": {"+1": -6.13}}, "rev-vdW-DF2": {"program": "VASP, shifted towards our DFT code", "charge": 1, "energy_eV": -4.79}, "agreement": {"on_the_sign": "they agree", "spread_eV": 0.17, "spread_as_percent_of_the_mean_size": 3}}, "explaining_quantities": {"about": "These are for the first supercell, and the charges that came out stable, except those whose energy is only an estimate. Each functional relaxes from the last one's structure, and stops once it's predicted to gain under 8 meV more (16 in r²SCAN, after its first step), so distances may be a few hundredths of an Å off its own minimum, or still the last one's. One k-point can split bonds that should be equal, by as much as 6% for a soft centre in a narrow gap, and so a splitting of that size doesn't show a real distortion. A guest's move off its site may be false too. Orbitals are Kohn–Sham ones at the supercell's one k-point, which misses the band edges, and count from that functional's own valence-band top with no correction for the cell's charge, so they aren't transition levels. The nearest atoms needn't all be bonded.", "host_band_edges_on_r²SCAN's_structure_with_the_mean_potentials_aligned": {"r²SCAN": {"valence_band_top_eV": 0.0, "conduction_band_bottom_eV": 1.23}, "HSE06": {"valence_band_top_eV": -0.91, "conduction_band_bottom_eV": 1.63}}, "host_static_permittivity_in_r²SCAN_principal_values": [8.8, 8.8, 9.7], "r²SCAN": {"moments_and_shares": "within VASP's atomic spheres", "nearest_atoms_of_the_replaced_atom_Å": {"O": [1.97, 1.97, 1.97, 1.98]}, "by_charge": {"+1": {"nearest_atoms_Å": {"O": [2.13, 2.13, 2.13, 2.16]}, "guest_off_its_site_Å": 0.05, "largest_move_of_a_host_atom_Å": 0.19, "the_cell's_moment_μB": 0, "highest_filled_orbital": {"eV": -0.16, "percent_on_the_guest": 0}, "lowest_empty_orbital": {"eV": 2.11, "percent_on_the_guest": 1}}}}, "HSE06": {"moments_and_shares": "Hirshfeld's and Voronoi's, in our DFT code", "nearest_atoms_of_the_replaced_atom_Å": {"O": [1.97, 1.97, 1.97, 1.98]}, "by_charge": {"+1": {"nearest_atoms_Å": {"O": [2.11, 2.11, 2.11, 2.14]}, "guest_off_its_site_Å": 0.06, "largest_move_of_a_host_atom_Å": 0.17, "the_cell's_moment_μB": 0, "highest_filled_orbital": {"eV": -0.18, "percent_on_the_guest": 0}, "lowest_empty_orbital": {"eV": 3.39, "percent_on_the_guest": 1}}}}, "DD-RSH-CAM": {"moments_and_shares": "Hirshfeld's and Voronoi's, in our DFT code", "nearest_atoms_of_the_replaced_atom_Å": {"O": [1.97, 1.97, 1.97, 1.98]}, "by_charge": {"+1": {"nearest_atoms_Å": {"O": [2.1, 2.11, 2.11, 2.13]}, "guest_off_its_site_Å": 0.05, "largest_move_of_a_host_atom_Å": 0.15, "the_cell's_moment_μB": 0, "highest_filled_orbital": {"eV": -0.2, "percent_on_the_guest": 0}, "lowest_empty_orbital": {"eV": 4.79, "percent_on_the_guest": 1}}}}}, "structure": {"host": {"relaxed_in": "r²SCAN", "relaxed_by": "our DFT code", "cell": {"a": 3.235, "c": 5.212}, "sites": [["Zn", "2b", "1/3", "2/3", 0], ["O", "2b", "1/3", "2/3", 0.3796]], "starting_structure": "a measured one from the Crystallography Open Database"}, "defect_in_r²SCAN": {"supercell_vectors_Å": [[9.706, 0.0, 0.0], [4.853, 8.406, 0.0], [0.0, 0.0, 10.423]], "the_16_nearest_atoms_from_the_guest_by_charge_Å": {"+1": [["O", -1.76, -1.02, -0.63], ["O", 0.01, 2.04, -0.63], ["O", 1.77, -1.01, -0.63], ["O", 0.0, 0.0, 2.16], ["O", 0.0, 0.0, -3.04], ["Zn", 0.0, 1.94, -2.63], ["Zn", 1.68, -0.97, -2.63], ["Zn", -1.69, -0.98, -2.63], ["Zn", -1.65, -2.86, 0.07], ["Zn", -3.3, 0.01, 0.07], ["Zn", 1.66, -2.86, 0.07], ["Zn", -1.65, 2.87, 0.07], ["Zn", 3.31, 0.01, 0.07], ["Zn", 1.66, 2.86, 0.07], ["Zn", -1.65, -0.95, 2.76], ["Zn", 0.0, 1.91, 2.76]]}}}, "notes": {"on all the methods": ["Charges from +1 to −1 were calculated, in a supercell of 72 atoms whose images lie 9.7 Å apart. There, at one mean-value k-point, away from Γ, VASP relaxed 14 defect structures with PBEsol, and then, with r²SCAN, the best at each charge that the defect held. A relaxation stops, often at its first step in the second functional, once it is predicted to gain under 4 meV more in the first or 8 meV in the second (16 after its first step), and that gain is counted. One that runs out of steps may have up to 50 meV left. The size correction (after Kumagai and Oba) uses a static permittivity of 8.8 to 9.7 by axis. Of the structures in PBEsol, 4 began from random distortions, at a charge of +1. Where PBEsol left other forms near the best there, the lowest few were relaxed in r²SCAN too. That stage found no clearly lower state that is counted.", "At a charge of −1 the extra electrons spread widely from each of the search's usual starting structures that settled in PBEsol, whose conduction band lies too low. So four distorted starting structures were relaxed again at a k-point where that band lies 1.32 eV higher. None gave a settled structure with those electrons localised in the gap. A DX centre isn't ruled out.", "Only the nearest neighbours are listed, so longer bonds may be left out.", "Every value leaves out spin–orbit coupling, which in r²SCAN narrows the host's gap by 0.02 eV (2%).", "The host was relaxed with its symmetry kept. On a coarser k-mesh that both codes took, VASP's gap with the supercell's PAW files differs from our DFT code's in HSE06 by −0.058 eV (−2.3%), and in DD-RSH-CAM by −0.083 eV (−2.1%). The conduction-band bottom is set by our DFT code's gap, so depths below it from VASP's cells would change by as much against VASP's own.", "DD-RSH-CAM's share of exact exchange comes from the electronic permittivity in r²SCAN, and wasn't made self-consistent. Fitted to the screening in the random-phase approximation on r²SCAN's bands, its inverse range is 1.40 Å⁻¹.", "The search can still miss a lower structure. In 91 settled defects of a random sample, twelve further random starting structures at each charge that they held lowered the least energy at some Fermi level by over 0.1 eV in 11, in r²SCAN's first supercell. The median of those falls was 0.4 eV (17% of the gap), and the largest 1.9 eV. Counting unstable charges too, 27 of 424 states fell by over 0.1 eV. This record's values include no such further random structures.", "To scale any error here, 0.1 eV is 3.9% of this crystal's gap in HSE06. The tests and other runs of ours that the methods' notes cite mostly used earlier builds of the programs."], "on r²SCAN": ["Aligned by the mean electrostatic potential, HSE06's valence-band top lies 0.92 eV below r²SCAN's, and its conduction-band bottom 0.40 eV above r²SCAN's, whose gap is 1.23 eV with the supercell's settings. Unless it is said below, a deep level stays put while those edges move, so its depth changes by that edge's shift.", "With r²SCAN, VASP also relaxed the states that are stable or nearly so in a larger supercell, of 140 atoms whose images lie 12.4 Å apart, and corrected them likewise. That changed their energies by −0.05 eV at +1. The results include those changes, while the structures are the first cell's. Any other charge takes the change of the nearest one that was repeated. Counting from the valence-band top, the first cell alone gave (+1/0) shallow, about 0.034 eV from the conduction-band bottom by a hydrogen-like model.", "The level (+1/0) is shallow: no deeper state of its electron was found by a search that began in PBEsol, and a hydrogen-like model with a calculated band mass of 0.2 free-electron masses binds it by roughly 0.034 eV.", "At a charge of +1, it has 4 O at 2.13 to 2.16 Å, where Zn had 4 O at 1.97 Å.", "O₂ is taken as no richer than at 1000 K and 1 bar, and all else is at 0 K. With the Fermi level less than 1.47 eV above the valence-band top its energy is below zero, so it would form until it had pushed the Fermi level back.", "HSE06 often makes so wide a gap too narrow, by a few tenths of an eV or, in the widest, by over 2 eV, so levels may lie further from one edge or both than is given, and one just inside the true gap may be missed. The edges' error also passes into the formation energies of charged states, and of those with a shallow or localised carrier.", "The chemical potentials rest on energies at 0 K in r²SCAN, by our DFT code, of the elements, the host and any competing phases, each relaxed within its symmetry and searched for lower magnetic states in small cells. Those phases were picked from lists of known and predicted crystals by earlier calculations and learned potentials' estimates, so one may have been missed. Unmeasured cells that seem to be only the host with a little of the guest weren't counted."], "on HSE06": ["Our DFT code then relaxed the perfect cell and two of the defect's structures in HSE06, on the same lattice. The perfect cell's atoms moved by up to 0.01 Å, which gained 0.00 eV, and the defect's structures were given the same moves beforehand. The valence-band top and the gap of 2.54 eV are HSE06's by our DFT code for the crystal's own cell, whose atoms were relaxed likewise, but on a k-mesh and with its symmetry kept. That hardly changed the gap.", "At each structure's end our DFT code searched for a lower electronic state, with the net spin free. The atoms were held in that search, so it can miss a state that is lower only once they have moved. For the states that count it found none more than 0.03 eV lower.", "With r²SCAN, VASP also relaxed the states that are stable or nearly so in a larger supercell, of 140 atoms whose images lie 12.4 Å apart, and corrected them likewise. That changed their energies by −0.05 eV at +1. HSE06 wasn't run in that cell, and its energies at those charges are given the same changes. Any other charge takes the change of the nearest one that was repeated.", "As the Fermi level rises through the gap, the defect's charge goes from +1 to 0. (+1/0) is shallow: no deeper state of its electron was found, and a hydrogen-like model with a calculated band mass of 0.2 free-electron masses binds it by roughly 0.034 eV. No negative state was found to be stable in the gap.", "Counting from the valence-band top, the study from r²SCAN's energies, in the same gap, has (+1/0) shallow, about 0.034 eV from the conduction-band bottom by a hydrogen-like model.", "At a charge of +1, it has 4 O at 2.11 to 2.14 Å, where Zn had 4 O at 1.97 Å.", "In HSE06 some of the charge is in a band at a charge of 0, so that state is left out.", "The defect's own relaxation in HSE06 gained 0.02 eV at +1.", "These further numbers aren't settled. A state at a charge of 0 isn't counted, since some of the charge is in a band. If it is counted, then by HSE06's own states, at +1 and 0, (+1/0) lies 0.53 eV inside the conduction band. The energy of so spread an electron depends on the cell. At its one k-point, the perfect crystal's lowest empty level lies 0.87 eV above the conduction-band bottom, and the electron gains up to 0.15 eV by exchange with itself.", "A shallow level's depth isn't the hybrid's own, since the model takes the mass and permittivity that the study in r²SCAN used. HSE06 often makes so wide a gap too narrow, by a few tenths of an eV or, in the widest, by over 2 eV, so levels may lie further from one edge or both than is given, and one just inside the true gap may be missed."], "on DD-RSH-CAM": ["Our DFT code then relaxed the perfect cell and two of the defect's structures in DD-RSH-CAM, on the same lattice. The perfect cell's atoms moved by up to 0.01 Å, which gained 0.01 eV, and the defect's structures were given the same moves beforehand. The valence-band top and the gap of 3.94 eV are DD-RSH-CAM's by our DFT code for the crystal's own cell, whose atoms were relaxed likewise, but on a k-mesh and with its symmetry kept. That hardly changed the gap. DD-RSH-CAM's share of exact exchange falls from 100% at short range to 23% at long range, which is the inverse of the crystal's electronic permittivity, and is half way between at 0.3 Å.", "At each structure's end our DFT code searched for a lower electronic state, with the net spin free. The atoms were held in that search, so it can miss a state that is lower only once they have moved. For the states that count it found none more than 0.03 eV lower.", "With r²SCAN, VASP also relaxed the states that are stable or nearly so in a larger supercell, of 140 atoms whose images lie 12.4 Å apart, and corrected them likewise. That changed their energies by −0.05 eV at +1. DD-RSH-CAM wasn't run in that cell, and its energies at those charges are given the same changes. Any other charge takes the change of the nearest one that was repeated.", "As the Fermi level rises through the gap, the defect's charge goes from +1 to 0. (+1/0) is shallow: no deeper state of its electron was found, and a hydrogen-like model with a calculated band mass of 0.2 free-electron masses binds it by roughly 0.034 eV. No negative state was found to be stable in the gap.", "Counting from the valence-band top, the study from r²SCAN's energies, in HSE06's gap of 2.5 eV, has (+1/0) shallow, about 0.034 eV from the conduction-band bottom by a hydrogen-like model.", "At a charge of +1, it has 4 O at 2.10 to 2.13 Å, where Zn had 4 O at 1.97 Å.", "In DD-RSH-CAM some of the charge is in a band at a charge of 0, so that state is left out.", "The defect's own relaxation in DD-RSH-CAM gained 0.04 eV at +1.", "These further numbers aren't settled. A state at a charge of 0 isn't counted, since some of the charge is in a band. If it is counted, then by DD-RSH-CAM's own states, at +1 and 0, (+1/0) lies 0.24 eV inside the conduction band. The energy of so spread an electron depends on the cell. At its one k-point, the perfect crystal's lowest empty level lies 0.88 eV above the conduction-band bottom, and the electron gains up to 0.43 eV by exchange with itself.", "A shallow level's depth isn't the hybrid's own, since the model takes the mass and permittivity that the study in r²SCAN used. In our tests on oxides of Zn, Cd or main-group metals, DD-RSH-CAM's gap was usually wider than the measured one, in nine of them by 0.7 eV on average. So this gap may be too wide, and levels may lie nearer one edge or both than is given."]}, "run_times": ["HSE06 single point, with a search for lower states, in our DFT code (72 atoms): 217 s on 8 vCPUs (AMD EPYC).", "HSE06 relaxation, with a search for lower states, in our DFT code (72 atoms): 137 s on 8 vCPUs (AMD EPYC).", "HSE06 band edges of the host in our DFT code (4 atoms): 7 s on 16 vCPUs (AMD EPYC).", "HSE06 relaxation of the host's own cell in our DFT code (4 atoms): 24 s on 8 vCPUs (Intel Xeon).", "HSE06 band edges of the host in our DFT code (4 atoms): 31 s on 8 vCPUs (Intel Xeon).", "HSE06 relaxation, with a search for lower states, in our DFT code, 2 runs (72 atoms): 17 to 22 s each on one H100.", "DD-RSH-CAM single point, with a search for lower states, in our DFT code (72 atoms): 311 s on 8 vCPUs (AMD EPYC).", "DD-RSH-CAM relaxation, with a search for lower states, in our DFT code (72 atoms): 222 s on 8 vCPUs (AMD EPYC).", "DD-RSH-CAM band edges of the host in our DFT code (4 atoms): 9 s on 16 vCPUs (AMD EPYC).", "DD-RSH-CAM relaxation of the host's own cell in our DFT code (4 atoms): 46 s on 8 vCPUs (Intel Xeon).", "DD-RSH-CAM band edges of the host in our DFT code (4 atoms): 44 s on 8 vCPUs (Intel Xeon).", "DD-RSH-CAM relaxation, with a search for lower states, in our DFT code, 2 runs (72 atoms): 29 to 44 s each on one H200.", "HSE06 single point of a reference in our DFT code, 2 runs (2 atoms): 28 to 32 s each on 8 vCPUs (AMD EPYC).", "r²SCAN single point, with a search for lower states, in our DFT code, 2 runs (72 atoms): 30 to 52 s each on 8 vCPUs (AMD EPYC).", "r²SCAN single point of a reference in our DFT code, 2 runs (2 atoms): 6 to 11 s each on 8 vCPUs (AMD EPYC, Intel Xeon)."]}